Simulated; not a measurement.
{"formula": "Sr4Ta2O9", "space_group": "P2_1/c", "property": "orbital make-up of the electronic states", "method": {"name": "r²SCAN, with Löwdin's projections of the states", "program": "our DFT code", "known_error": "In our tests on 61 crystals, our DFT code and VASP agreed within 0.05 eV on a centre and 1 point on a share nine times in ten, but another choice of orbitals often changes a share by 10 to 60% of itself, and typically moves a centre by 0.1 eV, or by 0.3 for an early metal's d and 0.7 for a metal's p."}, "notes": ["Our DFT code projects the states on free atoms' orbitals, made orthogonal by Löwdin's method, and our own script averages over energy, so counts and shares are approximate.", "A shell's centre is the mean energy of the middle 80% of its filled states, over all its element's atoms, and its marks are the means around their 10% and 90% points. Its count includes its share of the bonds, so a formally empty shell has one too.", "What a shell has below the lowest energy that is counted, as in the 2s bands of N, O and F, is left out, so its count can be short.", "Energies are from the valence-band top, and states are counted down to −12 eV. A shell may have gaps between its marks, so its centre is a mean and needn't be a level. Weight in a distant band can pull a mark far out, and the centre too.", "The shares of the highest filled and the lowest empty state are means over any states that are degenerate with them. Those within 0.3 eV can differ, since a flatter band nearby can outweigh that state.", "The rest of the states lies in shells that aren't named, such as most elements' outer s, or in no orbital, as between the atoms. Most metals' empty p shells aren't projected on, so their neighbours' counts and shares take in part of that weight.", "The empty d shell of Sr is projected on for the shares, and not for the counts.", "The d shell of Sr is wide enough to take in part of the neighbours' states, so its weight in the filled states can be too high.", "These states are calculated without spin–orbit coupling, which would split Ta 5d.", "The remaining notes are on the crystal's structure and ground state.", "In a wide-gap oxide of Ti, V, Nb, Ta, Mo or W, the gap in r²SCAN is typically 0 to 15% below the measured edge of absorption, by our tests."], "structure": {"cell": {"a": 10.125, "b": 5.775, "c": 17.774, "beta": 124.05}, "sites": [["Sr", "2a", 0, 0, 0], ["Sr", "2d", 0.5, 0, 0.5], ["Sr", "4e", 0.0483, 0.0167, 0.3962], ["Sr", "4e", 0.2746, 0.0016, 0.2657], ["Sr", "4e", 0.3896, 0.0132, 0.0789], ["Ta", "4e", 0.1711, 0.5072, 0.3337], ["Ta", "4e", 0.3352, 0.5102, 0.1671], ["O", "4e", 0.0349, 0.7127, 0.7512], ["O", "4e", 0.1132, 0.5963, 0.4155], ["O", "4e", 0.1781, 0.1693, 0.5642], ["O", "4e", 0.2034, 0.7167, 0.6276], ["O", "4e", 0.2342, 0.0666, 0.7402], ["O", "4e", 0.2653, 0.2257, 0.3993], ["O", "4e", 0.3634, 0.6817, 0.3962], ["O", "4e", 0.4382, 0.5988, 0.1082], ["O", "4e", 0.4818, 0.2253, 0.2241]], "relaxed_in": "r²SCAN", "starting_structure": "a calculated one from the Alexandria database"}, "values": {"filled_shells": {"Ta 5d": {"electrons_per_atom": 2.4, "centre_eV": -3.12, "lower_mark_eV": -3.9, "upper_mark_eV": -2.2}, "O 2p": {"electrons_per_atom": 5.1, "centre_eV": -1.67, "lower_mark_eV": -3.6, "upper_mark_eV": -0.3}}, "shares_within_0.3_eV_of_the_valence_band_top_percent": {"O 2p": 95, "Sr 4d": 2, "the rest": 2}, "shares_within_0.3_eV_of_the_conduction_band_bottom_percent": {"Ta 5d": 70, "Sr 4d": 14, "O 2p": 12, "the rest": 4}, "shares_of_the_highest_filled_state_percent": {"O 2p": 96, "Sr 4d": 1, "the rest": 2}, "shares_of_the_lowest_empty_state_percent": {"Ta 5d": 70, "Sr 4d": 17, "O 2p": 10, "the rest": 4}}, "ground_state": {"method": "r²SCAN", "program": "our DFT code", "energy_above_hull_meV_per_atom": 0, "magnetic_order": "none"}, "run_times": {"this_property": ["Our DFT code, r²SCAN single point with density of states, 2 runs (60 atoms, 45 k-points, 240-point k-mesh for the density of states): 6.0 to 6.2 min each on 16 vCPUs (AMD EPYC).", "Of these, the runs added for the analysis of the shells (methods run: r²SCAN) used 96 vCPU-minutes.", "Of these, the runs added for the analysis of the band edges (methods run: r²SCAN) used 98 vCPU-minutes.", "A calculation may also rest on runs that weren't added for it."]}}